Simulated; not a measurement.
{"formula": "Nb3Se2S4", "space_group": "P3m1", "property": "relaxed structure and formation energy", "method": {"name": "r²SCAN+rVV10", "program": "dft", "known_error": "On layered crystals in our tests, it missed measured formation enthalpies by 0.08 eV per atom and volumes by 1.9% on average. Its competing phases and elements may have used any of our builds. Put on one zero, their energies agreed within 0.13 meV per atom in nine of ten, but about one magnetic run in fifty ended in another state."}, "notes": ["A learned potential took the relaxation's first steps, and DFT finished it. No distortion of lower symmetry was looked for, except any that an order of spins or orbitals brings, so the crystal may be unstable against one.", "The hull is built from a list of measured and predicted phases of these elements, in the same method. Most of those were relaxed by a learned potential and then loosely by DFT, which in a few left the potential's cell as it was.", "In our tests the cohesive energies of 22 transition metals missed by 0.4 eV per atom on average, and a compound carries its elements' errors in proportion.", "The states at the Fermi level are averaged over about 0.1 eV.", "A label such as Nb1 counts that element's sites, in the structure's order.", "The formation energy is relative to bcc Nb, trigonal Se and orthorhombic S₈.", "Our list of phases has no other structure of this formula, so none was compared.", "r²SCAN+rVV10 can give a metal moments that are too large, or that the real one lacks, and can choose the wrong order."], "caution": "Some of these results are doubtful; see the notes after them.", "structure": {"cell": {"a": 3.384, "c": 19.312}, "sites": [["Nb", "1a", 0, 0, 0], ["Nb", "1a", 0, 0, 0.3546], ["Nb", "1b", "1/3", "2/3", 0.6712], ["Se", "1b", "1/3", "2/3", 0.0879], ["Se", "1b", "1/3", "2/3", 0.9121], ["S", "1a", 0, 0, 0.5912], ["S", "1a", 0, 0, 0.7515], ["S", "1b", "1/3", "2/3", 0.2744], ["S", "1b", "1/3", "2/3", 0.4346]], "relaxed_in": "r²SCAN+rVV10", "before_relaxation": {"source": "a calculated one from the Alexandria database", "space_group": "P3m1", "cell": {"a": 3.395, "c": 21.061}, "sites": [["Nb", "1a", 0, 0, 0], ["Nb", "1a", 0, 0, 0.3523], ["Nb", "1b", "1/3", "2/3", 0.6722], ["Se", "1b", "1/3", "2/3", 0.0816], ["Se", "1b", "1/3", "2/3", 0.9186], ["S", "1a", 0, 0, 0.5985], ["S", "1a", 0, 0, 0.7462], ["S", "1b", "1/3", "2/3", 0.2783], ["S", "1b", "1/3", "2/3", 0.426]]}}, "values": {"formation_energy_eV_per_atom": -1.134, "energy_above_hull_meV_per_atom": 31, "cohesive_energy_eV_per_atom": 5.36, "band_gap_eV": 0.0, "states_at_fermi_level_per_eV_per_atom": 0.39, "unenhanced_sommerfeld_coefficient_mJ_per_K2_per_mol_of_atoms": 0.93, "density_g_per_cm3": 4.9, "volume_Å3_per_atom": 21.28, "magnetic_order": "ferromagnetic", "kind_of_order_is_decided_in_this_method": false, "net_moment_μB_per_formula_unit": 2.55, "dimensions_of_bonding": 2, "is_polar": true, "nearest_neighbours_Å": {"Nb–S": 2.49, "Nb–Se": 2.59}, "neighbours": {"Nb1": "6 Se at 2.59 Å and 6 Nb at 3.38 Å [NbSe₆ trigonal prism]", "Nb2 and Nb3": "6 S at 2.49 Å and 6 Nb at 3.38 Å [NbS₆ trigonal prism]", "Se1 and Se2": "3 Nb at 2.59 Å", "S1, S2, S3 and S4": "3 Nb at 2.49 Å"}, "lowest_mixture_of_other_formulas": [{"formula": "Nb3S5", "space_group": "P1", "share_of_atoms": 0.561, "formation_energy_eV_per_atom": -1.335, "structure_is_from": "the Materials Project"}, {"formula": "NbSe3", "space_group": "P2_1/m", "share_of_atoms": 0.296, "formation_energy_eV_per_atom": -0.801, "structure_is_from": "the Materials Project"}, {"formula": "Nb25S48", "space_group": "Cm", "share_of_atoms": 0.142, "formation_energy_eV_per_atom": -1.252, "structure_is_from": "the Materials Project"}], "energy_above_that_mixture_meV_per_atom": 31}, "notes_on_the_results": {"notes": ["Through its 6 Se, Nb1 shares edges with 6 Nb. Through their 6 S, Nb2 and Nb3 each share edges with 6 Nb.", "The strongest bonds, judged by their lengths, form layers, and the shortest contact between those is S–S at 3.60 Å.", "The magnetic order is undecided, since the lowest states are too close to rank with confidence."]}, "run_times": {"relaxation_and_ground_state": ["The learned potential PET-MAD, first guess at the structure, which DFT may not use (9 atoms): 17 s on 4 vCPUs (AMD EPYC).", "r²SCAN+rVV10 single point, 2 runs (9 atoms): 12 s (288 k-points, light settings) and 14 s (98 k-points, spin-polarised) on 4 vCPUs (AMD EPYC).", "r²SCAN+rVV10 single point, 22 runs (spin-polarised, light settings): from 7 s (9 atoms, 288 k-points) to 53 s (36 atoms, 72 k-points) on 16 vCPUs (AMD EPYC), summing to 6.3 min.", "r²SCAN+rVV10 relaxation, 4 runs (spin-polarised): from 17 s (9 atoms, 242 k-points, 6 steps) to 32 s (18 atoms, 225 k-points, 4 steps) on 16 vCPUs (AMD EPYC), summing to 97 s.", "r²SCAN+rVV10 single point with band energies, 3 runs (9 atoms, 450 k-points, spin-polarised): from 14 s (bands at 15 k-points) to 26 s (bands at 168 k-points) on 16 vCPUs (AMD EPYC), summing to 58 s.", "Together these used 2.4 vCPU-hours."]}}